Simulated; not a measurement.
{"formula": "Rb2TiSe3", "space_group": "P-1", "property": "relaxed structure and formation energy", "method": {"name": "r²SCAN+rVV10", "program": "dft"}, "notes": ["A learned potential took the relaxation's first steps, and DFT finished it. No distortion of lower symmetry was looked for, except any that an order of spins or orbitals brings, so the crystal may be unstable against one.", "The hull is built from a list of measured and predicted phases of these elements, in the same method. Most of those were relaxed by a learned potential and then loosely by DFT, which in a few left the potential's cell as it was.", "In our tests the cohesive energies of 22 transition metals missed by 0.4 eV per atom on average, and a compound carries its elements' errors in proportion.", "A label such as Rb1 counts that element's sites, in the structure's order.", "The formation energy is relative to bcc Rb, ω-Ti (lower in r²SCAN+rVV10 than its usual form) and trigonal Se.", "The gap in r²SCAN+rVV10 is typically 20 to 30% too narrow, by our tests."], "values": {"formation_energy_eV_per_atom": -1.448, "energy_above_hull_meV_per_atom": 16, "cohesive_energy_eV_per_atom": 3.9, "band_gap_eV": 1.41, "gap_is_direct": false, "least_direct_gap_eV": 1.43, "density_g_per_cm3": 3.69, "volume_Å3_per_atom": 34.16, "magnetic_order": "none", "dimensions_of_bonding": 3, "is_polar": false, "nearest_neighbours_Å": {"Ti–Se": 2.33, "Rb–Se": 3.42}, "neighbours": {"Rb1": "7 Se at 3.42 to 3.63 Å", "Rb2": "7 Se at 3.49 to 3.96 Å [1 more Se at 4.53 Å]", "Ti": "4 Se (2 at 2.33, 1 at 2.45 and 1 at 2.46 Å) [TiSe₄ tetrahedron, angles 96 to 115°]", "Se1": "1 Ti at 2.33 Å and 5 Rb at 3.42 to 3.68 Å", "Se2": "2 Ti at 2.45 and 2.46 Å (84° apart) and 4 Rb at 3.56 to 3.96 Å", "Se3": "1 Ti at 2.33 Å and 5 Rb at 3.45 to 3.61 Å"}, "shortest_distances_of_other_pairs_Å": {"Ti–Ti": 3.29}, "lowest_mixture_of_other_formulas": [{"formula": "Rb4TiSe4", "space_group": "P2_1/c", "share_of_atoms": 0.75, "formation_energy_eV_per_atom": -1.473, "structure_is_by_analogy": true}, {"formula": "TiSe2", "space_group": "P-3m1", "share_of_atoms": 0.25, "formation_energy_eV_per_atom": -1.304, "structure_is_from": "the Materials Project"}], "energy_above_that_mixture_meV_per_atom": -18}, "structure": {"cell": {"a": 7.121, "b": 7.641, "c": 8.923, "alpha": 72.8, "beta": 69.95, "gamma": 66.08}, "sites": [["Rb", "2i", 0.0867, 0.1954, 0.1373], ["Rb", "2i", 0.3467, 0.5449, 0.3117], ["Ti", "2i", 0.3701, 0.0562, 0.6809], ["Se", "2i", 0.1635, 0.3722, 0.7259], ["Se", "2i", 0.2759, 0.949, 0.491], ["Se", "2i", 0.3825, 0.8242, 0.918]], "relaxed_in": "r²SCAN+rVV10", "before_relaxation": {"source": "a guess, made by putting other elements into another crystal's structure, and relaxing or resizing it with learned potentials", "space_group": "P-1", "cell": {"a": 7.199, "b": 7.741, "c": 8.983, "alpha": 73.18, "beta": 69.03, "gamma": 65.96}, "sites": [["Rb", "2i", 0.0878, 0.1951, 0.139], ["Rb", "2i", 0.3419, 0.5504, 0.3123], ["Ti", "2i", 0.37, 0.0552, 0.6809], ["Se", "2i", 0.1668, 0.3693, 0.7282], ["Se", "2i", 0.2749, 0.9543, 0.4906], ["Se", "2i", 0.3809, 0.8251, 0.9155]]}}, "notes_on_the_results": {"notes": ["Through its 4 Se, Ti shares an edge with 1 Ti. That count leaves out Rb.", "The crystal lies 16 meV per atom above another structure of this formula, one from Alexandria in space group C2/c. That structure has a formation energy of −1.464 eV per atom and 31.4 Å³ per atom, and is listed with 12 atoms in its primitive cell. On its own mesh of k-points, that structure's gap is 1.1 eV in r²SCAN+rVV10.", "The relaxed crystal is itself among the listed phases, one built by analogy with a form of Rb₂VSe₃.", "No moments survive from a start with parallel spins.", "The band gap is indirect, from a point near k = (0.09, 0.32, 0.32) to Γ. The least direct gap lies at a point near k = (0.02, 0.31, 0.27). Here k is in the reciprocal axes of the conventional cell."], "on_the_method": {"known_error": "On compounds with a large volume per atom in our tests, it missed measured formation enthalpies by 0.06 eV per atom and volumes by 1.7% on average. Its competing phases and elements may have used any of our builds. Put on one zero, their energies agreed within 0.13 meV per atom in nine of ten, but about one magnetic run in fifty ended in another state."}}, "run_times": {"relaxation_and_ground_state": ["The learned potential PET-MAD, first guess at the structure, which DFT may not use (12 atoms): 15 s on 4 vCPUs (Intel Xeon).", "r²SCAN+rVV10 single point, 2 runs (12 atoms): 14 s (36 k-points, spin-polarised) and 19 s (120 k-points) on 16 vCPUs (Intel Xeon).", "r²SCAN+rVV10 relaxation (12 atoms, 36 k-points, 7 steps): 19 s on 16 vCPUs (Intel Xeon).", "r²SCAN+rVV10 single point with band energies, 3 runs (12 atoms, 36 k-points): from 8 s (bands at 15 k-points) to 21 s (bands at 105 k-points) on 16 vCPUs (Intel Xeon), summing to 38 s.", "Together these used 25 vCPU-minutes."]}}